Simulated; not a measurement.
{"formula": "C5H12GaN", "space_group": "P2_1/c", "property": "relaxed structure and formation energy", "method": {"name": "r²SCAN+rVV10", "program": "dft", "known_error": "On molecular and organic crystals with hydrogen in our tests, none with a Hubbard U, it put 14 formation energies 0.1 eV per atom below their measured enthalpies, and made volumes 5% too small, on average. Its competing phases and elements may have used any of our builds. Put on one zero, their energies agreed within 0.13 meV per atom in nine of ten, but about one magnetic run in fifty ended in another state."}, "notes": ["The hull is built from a list of measured and predicted phases of these elements, in the same method. Most of those were relaxed by a learned potential and then loosely by DFT, which in a few left the potential's cell as it was.", "The formation energy leaves out zero-point energy, which matters with so much hydrogen.", "The cohesive energy is relative to free atoms, and not to free molecules.", "An organic compound can lie far above the hull and still keep, since its bonds change only over high barriers.", "The groups are judged by their atoms' distances, and leave out bonds to metals.", "A label such as H1 counts that element's sites, in the structure's order.", "Our list of phases has no other structure of this formula, so none was compared.", "In a crystal of molecules, the gap in r²SCAN+rVV10 was typically 35 to 45% narrower than by G₀W₀ in our tests."], "values": {"formation_energy_eV_per_atom": -0.135, "energy_above_hull_meV_per_atom": 144, "cohesive_energy_eV_per_atom": 4.05, "band_gap_eV": 5.08, "gap_is_direct": true, "least_direct_gap_eV": 5.08, "density_g_per_cm3": 1.59, "volume_Å3_per_atom": 8.56, "magnetic_order": "none", "covalent_groups_of_non_metals_per_formula_unit": {"C5H10N": 1}, "dimensions_of_bonding": 0, "is_polar": false, "nearest_neighbours_Å": {"H–C": 1.09, "N–C": 1.48, "H–Ga": 1.55}, "neighbours": {"N": "2 C at 1.48 Å (110° apart) and 2 Ga at 2.01 Å", "H1, H2, H3, H5, H7, H8, H9, H10, H11 and H12": "1 C at 1.09 to 1.10 Å", "H4 and H6": "1 Ga at 1.55 to 1.56 Å", "Ga": "2 H at 1.55 and 1.56 Å (125° apart) and 2 N at 2.01 Å (N–Ga–N 89°) [GaH₂N₂, with angles of 89 to 125°]", "C1 and C2": "2 H at 1.09 to 1.10 Å (107 to 108° apart), 1 N at 1.48 Å and 1 C at 1.52 Å (N–C–C 112°)", "C3, C4 and C5": "2 H at 1.09 to 1.10 Å (107° apart) and 2 C at 1.52 to 1.53 Å (C–C–C 110 to 111°)"}, "shortest_distances_of_other_pairs_Å": {"Ga–Ga": 2.87}, "lowest_mixture_of_other_formulas": [{"formula": "CH4", "space_group": "I-43m", "share_of_atoms": 0.789, "formation_energy_eV_per_atom": -0.258, "structure_is_from": "the Materials Project"}, {"formula": "GaN", "space_group": "P6_3mc", "share_of_atoms": 0.105, "formation_energy_eV_per_atom": -0.713, "structure_is_from": "the Materials Project"}, {"formula": "C", "share_of_atoms": 0.105}], "energy_above_that_mixture_meV_per_atom": 144}, "structure": {"cell": {"a": 8.64, "b": 5.932, "c": 12.717, "beta": 93.25}, "sites": [["N", "4e", 0.1028, 0.0243, 0.4192], ["H", "4e", 0.061, 0.6997, 0.3581], ["H", "4e", 0.0927, 0.5919, 0.7622], ["H", "4e", 0.1561, 0.2053, 0.8196], ["H", "4e", 0.1574, 0.6606, 0.5746], ["H", "4e", 0.1701, 0.1434, 0.9559], ["H", "4e", 0.2144, 0.0985, 0.6372], ["H", "4e", 0.3183, 0.6551, 0.2813], ["H", "4e", 0.339, 0.7114, 0.4175], ["H", "4e", 0.3714, 0.0538, 0.2401], ["H", "4e", 0.407, 0.1257, 0.4787], ["H", "4e", 0.431, 0.1682, 0.8814], ["H", "4e", 0.4765, 0.0513, 0.6754], ["Ga", "4e", 0.1246, 0.5817, 0.0691], ["C", "4e", 0.1318, 0.6532, 0.8409], ["C", "4e", 0.1946, 0.2283, 0.3975], ["C", "4e", 0.3024, 0.7152, 0.8408], ["C", "4e", 0.3675, 0.178, 0.3989], ["C", "4e", 0.4004, -0.0078, 0.3203]], "relaxed_in": "r²SCAN+rVV10", "before_relaxation": {"source": "a measured one from the Crystallography Open Database", "space_group": "P2_1/c", "cell": {"a": 8.783, "b": 6.12, "c": 12.93, "beta": 92.87}, "sites": [["N", "4e", 0.1029, 0.0259, 0.4211], ["H", "4e", 0.0771, 0.7238, 0.3575], ["H", "4e", 0.1001, 0.5884, 0.7735], ["H", "4e", 0.157, 0.211, 0.8327], ["H", "4e", 0.167, 0.676, 0.567], ["H", "4e", 0.1709, 0.1613, 0.9544], ["H", "4e", 0.222, 0.096, 0.627], ["H", "4e", 0.3213, 0.6937, 0.2878], ["H", "4e", 0.3381, 0.7383, 0.41], ["H", "4e", 0.3724, 0.061, 0.252], ["H", "4e", 0.3982, 0.1361, 0.4719], ["H", "4e", 0.4162, 0.1802, 0.885], ["H", "4e", 0.493, 0.0293, 0.6713], ["Ga", "4e", 0.1216, 0.5797, 0.0682], ["C", "4e", 0.1351, 0.6419, 0.843], ["C", "4e", 0.1913, 0.2283, 0.4009], ["C", "4e", 0.3043, 0.6971, 0.8425], ["C", "4e", 0.3617, 0.1837, 0.4018], ["C", "4e", 0.397, 0.0065, 0.323]]}}, "measured": ["Measured at 150 K: a = 8.783 Å, b = 6.120 Å, c = 12.930 Å and β = 92.87° (Tang et al., Dalton Transactions, 2003; COD 7012290). The relaxed volume is 6.2% smaller. In the measured cell, the relaxed fractional coordinates put every atom but H within 0.12 Å of its measured place, and every H within 0.26 Å. A measured place of H is often rough, above all where it was found with X-rays, which hardly see H and put it too near the atom that it is bonded to."], "notes_on_the_results": {"notes": ["DFT reaches this structure both by itself and after a learned potential has taken the relaxation's first steps. No distortion of lower symmetry was looked for, except any that an order of spins or orbitals brings, so the crystal may be unstable against one.", "Its volume ends 6% smaller than in the measured structure from which it began. The calculation leaves out thermal and zero-point expansion.", "The strongest bonds, judged by their lengths, form separate Ga₂C₁₀N₂H₂₄ groups, and the shortest contact between those is H–H at 2.24 Å. Between atoms other than H it is C–C at 3.52 Å.", "The formation energy is relative to N₂ molecules, H₂ molecules, α-Ga and graphite.", "No moments survive from a start with parallel spins.", "The band gap is direct, at Γ."]}, "run_times": {"relaxation_and_ground_state": ["The learned potential PET-MAD, first guess at the structure, which DFT may not use (76 atoms): 28 s on 4 vCPUs (Intel Xeon).", "r²SCAN+rVV10 single point, 2 runs (76 atoms, 18 k-points, spin-polarised): 12 to 17 s each on 16 vCPUs (AMD EPYC).", "r²SCAN+rVV10 relaxation, 4 runs (76 atoms): from 13 s (12 k-points, 6 steps) to 37 s (60 k-points, 2 steps) on 16 vCPUs (AMD EPYC), summing to 95 s.", "r²SCAN+rVV10 single point with band energies, 2 runs (76 atoms, 18 k-points): 8 s (bands at 7 k-points) and 32 s (bands at 88 k-points) on 16 vCPUs (AMD EPYC).", "Together these used 46 vCPU-minutes."]}}